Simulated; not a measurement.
{"formula": "C8H10BLiO10", "space_group": "P-1", "property": "spin–orbit splittings at the band edges", "method": {"name": "r²SCAN with spin–orbit coupling", "program": "dft", "known_error": "In our tests on 11 semiconductors with no atom heavier than tellurium, r²SCAN's split-off energies were typically 5% under the measured ones (in Carrier and Wei, arXiv:cond-mat/0403409), while its gaps are usually too narrow, and its spin splittings have had only one test against measurement (Sakano et al., arXiv:1205.3005)."}, "notes": ["The bands, and so the gap, were made self-consistent with spin–orbit coupling, with no atom moved.", "The crystal has an inversion, which with time reversal keeps every level twofold, so no band's spins are split.", "Coordinates of k are in the reciprocal axes of the conventional cell.", "The remaining notes are on the crystal's structure and ground state.", "The gap in r²SCAN+rVV10 is typically 20 to 30% too narrow, by our tests."], "structure": {"cell": {"a": 8.617, "b": 8.596, "c": 9.04, "alpha": 112.15, "beta": 96.6, "gamma": 107.04}, "sites": [["Li", "2i", 0.0041, 0.0335, 0.3331], ["H", "2i", 0.069, 0.4019, 0.3297], ["H", "2i", 0.0846, 0.6426, 0.847], ["H", "2i", 0.1418, 0.6209, 0.6582], ["H", "2i", 0.1396, 0.3902, 0.9667], ["H", "2i", 0.1674, 0.3924, 0.7739], ["H", "2i", 0.22, 0.1765, 0.0373], ["H", "2i", 0.3198, 0.9247, 0.9579], ["H", "2i", 0.3447, 0.4688, 0.9409], ["H", "2i", 0.3435, 0.9361, 0.7681], ["H", "2i", 0.4198, 0.2428, 0.9948], ["B", "2i", 0.396, 0.7258, 0.3541], ["C", "2i", 0.0626, 0.6679, 0.7376], ["C", "2i", 0.1856, 0.8314, 0.4015], ["C", "2i", 0.2166, 0.3706, 0.8777], ["C", "2i", 0.2348, 0.8467, 0.2493], ["C", "2i", 0.2728, 0.9606, 0.8624], ["C", "2i", 0.2877, 0.1539, 0.9403], ["C", "2i", 0.3579, 0.2865, 0.5386], ["C", "2i", 0.4821, 0.4784, 0.6542], ["O", "2i", 0.0795, 0.8829, 0.4576], ["O", "2i", 0.0987, 0.8552, 0.7882], ["O", "2i", 0.1678, 0.9037, 0.1682], ["O", "2i", 0.2152, 0.192, 0.8134], ["O", "2i", 0.2188, 0.2493, 0.4607], ["O", "2i", 0.2744, 0.7554, 0.4556], ["O", "2i", 0.3581, 0.7856, 0.2256], ["O", "2i", 0.3797, 0.5365, 0.2817], ["O", "2i", 0.4315, 0.172, 0.5408], ["O", "2i", 0.4579, 0.6159, 0.6796]], "relaxed_in": "r²SCAN+rVV10", "starting_structure": "a measured one from the Crystallography Open Database"}, "values": {"r²SCAN_gap_without_the_coupling_eV": 3.24, "r²SCAN_gap_with_the_coupling_eV": 3.24, "valence_top_at": "zone-boundary point k = (0.5, −0.5, 0.5)", "conduction_bottom_at": "near k = (0.5, 0, −0.33)", "valence_spin_splitting_meV": 0, "valence_spin_splitting_coefficient_α_eV_Å": 0, "conduction_spin_splitting_meV": 0, "conduction_spin_splitting_coefficient_α_eV_Å": 0}, "ground_state": {"method": "r²SCAN+rVV10", "program": "dft", "energy_above_hull_meV_per_atom": 208, "magnetic_order": "none"}, "notes_on_the_results": {"notes": ["Without the coupling, neither edge is a threefold level that lies clear of the other bands, so no split-off energy is given.", "The remaining notes are on the crystal's structure and ground state.", "Its volume ends 6% smaller than in the measured structure from which it began. The calculation leaves out thermal and zero-point expansion."]}, "run_times": {"this_property": ["r²SCAN single point, 2 runs (60 atoms): 11 s (3×3×3 k-mesh) and 30 s (80 k-points) on 16 vCPUs (AMD EPYC).", "r²SCAN single point with band energies, 2 runs (60 atoms, 3×3×3 k-mesh): 21 s (bands at 52 k-points) and 32 s (bands at 77 k-points) on 16 vCPUs (AMD EPYC).", "r²SCAN+SOC single point with band energies (60 atoms, 3×3×3 k-mesh, with a search for the band edges over many further k-points): 59 s on 16 vCPUs (AMD EPYC).", "Together these used 41 vCPU-minutes."]}}